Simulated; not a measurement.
{"material": "amorphous Hf₀.₉Si₀.₁O₁.₄₅N₀.₃₆ on 4H-SiC", "family": "amorphous insulators on GaN and silicon carbide", "design": {"channel": "4H-SiC", "host": "Hf", "guest": "Si", "share": 0.1, "nitrogen": 0.2}, "what": "one periodic stack of partly crystallised Hf₀.₉Si₀.₁O₁.₄₅N₀.₃₆ and 4H-SiC(0001), with two interfaces", "formula": "Hf30C120H24N14O57Si123", "method": "Quenched from the melt with the learned potential PET-MAD, and partly relaxed in r²SCAN with the channel's inner planes held. The barriers use this stack's line-up, HSE06 edges for the channel, and dielectric-dependent PBE0 edges for the vibrating glass. The channel is two mirrored halves, whose backs are capped with hydrogen and face each other across a gap.", "check_against_measurements": {"summary": "Barriers for holes were compared with 18 photoemission values from three groups, mostly of simple oxides on GaN. A change of insulator within one group's values was 0.63 eV off, against 1.03 eV for predicting no change, but among the metal oxides alone it was hardly better than predicting no change. Barriers for electrons failed the same check (1.6 eV off, no better than no change), and oxynitrides, the interface's own dipole and the other properties are unchecked.", "properties": {"barrier for holes": {"bar": "missed, with an error in a change of 0.63 eV, where 0.5 was allowed and predicting no change gives 1.03", "least_change_taken_as_resolved": "0.65 eV"}}, "failed": {"barrier for electrons": "an error in a change of 1.63 eV, against a bar of 0.50 and 1.60 for predicting no change"}}, "known_limit": "Against 12 measured cases on GaN and SiC, ten of this method's conduction edges were within about 0.8 eV, as often high as low. MgO's was about 3 eV too low, and that of an oxide of Al and Ti 1.5 eV too high. So a change in the barrier for electrons between insulators was no better than predicting none.", "caveats": ["By our own rule, a cell is partly crystallised if its cations' strongest Bragg peak is over half a perfect crystal's. Glassy ones have 0.15 to 0.4 of it, and some lie between.", "The hybrid's gaps of these glasses can miss those of real films by about 2 eV either way. Silica's is 9.9 eV against a measured 8.9 (Afanas'ev and Stesmans, 2000), and MgO's barriers on GaN are 2.3 eV for holes and 0.1 for electrons, against a measured 1.2 and 2.8 (Supardan and colleagues, 2019)."], "against_photoemission": "This very pair wasn't compared. In the check's HfO₂ on 4H-SiC, the insulator's conduction edge over the channel's valence edge is 0.23 eV above one group's measured value, and the barrier for holes is 0.57 eV above one group's measured value. Nitrogen moves the valence edge, and this design may miss by another amount.", "quench_ps": 13.8, "partly_crystallised": true, "strongest_bragg_peak_of_the_cations": 0.587, "barriers_ev": {"electrons": 0.144, "holes": 1.66}, "r2scan_gap_at_one_k_point_ev": 2.528, "largest_force_left_ev_angstrom": 0.065, "structure_from_learned_potential": {"lattice_angstrom": [[9.228, 5.328, 0.0], [-9.228, 5.328, 0.0], [0.0, 0.0, 43.606]], "sites_fractional": [["Si", 0.9978, 0.5, 0.6276], ["Si", 0.1653, 0.8369, 0.629], ["Si", 0.0013, 0.0054, 0.6298], ["Si", 0.163, 0.3329, 0.6275], ["Si", 0.3344, 0.6683, 0.629], ["Si", 0.332, 0.1668, 0.6286], ["Si", 0.4971, 0.5008, 0.6287], ["Si", 0.6667, 0.8366, 0.6272], ["Si", 0.4998, 0.0045, 0.629], ["Si", 0.6645, 0.3382, 0.6271], ["Si", 0.8328, 0.6718, 0.6295], ["Si", 0.8274, 0.1705, 0.628], ["C", 0.1663, 0.6687, 0.6148], ["C", 0.3322, 0.001, 0.6144], ["C", 0.1663, 0.1685, 0.6142], ["C", 0.3305, 0.5006, 0.6141], ["C", 0.4994, 0.8359, 0.6143], ["C", 0.4967, 0.3348, 0.614], ["C", 0.6651, 0.6679, 0.6145], ["C", 0.8335, 0.0045, 0.6147], ["C", 0.6637, 0.17, 0.6133], ["C", 0.8335, 0.505, 0.6145], ["C", 0.9993, 0.8371, 0.6147], ["C", 0.9972, 0.3337, 0.6137], ["Si", 0.1668, 0.6672, 0.571], ["Si", 0.3331, 0.0, 0.5709], ["Si", 0.1666, 0.1667, 0.5708], ["Si", 0.3328, 0.5001, 0.5708], ["Si", 0.4996, 0.8337, 0.5708], ["Si", 0.499, 0.3333, 0.5707], ["Si", 0.6664, 0.6667, 0.5709], ["Si", 0.8336, 0.0009, 0.5709], ["Si", 0.6659, 0.1669, 0.5704], ["Si", 0.8336, 0.5013, 0.5708], ["Si", 0.9999, 0.834, 0.5711], ["Si", 0.9995, 0.3333, 0.5704], ["C", 0.1667, 0.5, 0.5564], ["C", 0.3333, 0.8333, 0.5564], ["C", 0.1667, 1.0, 0.5564], ["C", 0.3333, 0.3333, 0.5564], ["C", 0.5, 0.6667, 0.5564], ["C", 0.5, 0.1667, 0.5564], ["C", 0.6667, 0.5, 0.5564], ["C", 0.8333, 0.8333, 0.5564], ["C", 0.6667, 1.0, 0.5564], ["C", 0.8333, 0.3333, 0.5564], ["C", 0.0, 0.6667, 0.5564], ["C", 0.0, 0.1667, 0.5564], ["Si", 0.1667, 0.5, 0.513], ["Si", 0.3333, 0.8333, 0.513], ["Si", 0.1667, 1.0, 0.513], ["Si", 0.3333, 0.3333, 0.513], ["Si", 0.5, 0.6667, 0.513], ["Si", 0.5, 0.1667, 0.513], ["Si", 0.6667, 0.5, 0.513], ["Si", 0.8333, 0.8333, 0.513], ["Si", 0.6667, 1.0, 0.513], ["Si", 0.8333, 0.3333, 0.513], ["Si", 0.0, 0.6667, 0.513], ["Si", 0.0, 0.1667, 0.513], ["C", 0.1667, 0.6667, 0.4985], ["C", 0.3333, 0.0, 0.4985], ["C", 0.1667, 0.1667, 0.4985], ["C", 0.3333, 0.5, 0.4985], ["C", 0.5, 0.8333, 0.4985], ["C", 0.5, 0.3333, 0.4985], ["C", 0.6667, 0.6667, 0.4985], ["C", 0.8333, 0.0, 0.4985], ["C", 0.6667, 0.1667, 0.4985], ["C", 0.8333, 0.5, 0.4985], ["C", 0.0, 0.8333, 0.4985], ["C", 0.0, 0.3333, 0.4985], ["Si", 0.1667, 0.6667, 0.4552], ["Si", 0.3333, 0.0, 0.4552], ["Si", 0.1667, 0.1667, 0.4552], ["Si", 0.3333, 0.5, 0.4552], ["Si", 0.5, 0.8333, 0.4552], ["Si", 0.5, 0.3333, 0.4552], ["Si", 0.6667, 0.6667, 0.4552], ["Si", 0.8333, 0.0, 0.4552], ["Si", 0.6667, 0.1667, 0.4552], ["Si", 0.8333, 0.5, 0.4552], ["Si", 0.0, 0.8333, 0.4552], ["Si", 0.0, 0.3333, 0.4552], ["C", 1.0, 0.5, 0.4409], ["C", 0.1667, 0.8333, 0.4409], ["C", 0.0, 0.0, 0.4409], ["C", 0.1667, 0.3333, 0.4409], ["C", 0.3333, 0.6667, 0.4409], ["C", 0.3333, 0.1667, 0.4409], ["C", 0.5, 0.5, 0.4409], ["C", 0.6667, 0.8333, 0.4409], ["C", 0.5, 1.0, 0.4409], ["C", 0.6667, 0.3333, 0.4409], ["C", 0.8333, 0.6667, 0.4409], ["C", 0.8333, 0.1667, 0.4409], ["Si", 1.0, 0.5, 0.3975], ["Si", 0.1667, 0.8333, 0.3975], ["Si", 0.0, 0.0, 0.3975], ["Si", 0.1667, 0.3333, 0.3975], ["Si", 0.3333, 0.6667, 0.3975], ["Si", 0.3333, 0.1667, 0.3975], ["Si", 0.5, 0.5, 0.3975], ["Si", 0.6667, 0.8333, 0.3975], ["Si", 0.5, 1.0, 0.3975], ["Si", 0.6667, 0.3333, 0.3975], ["Si", 0.8333, 0.6667, 0.3975], ["Si", 0.8333, 0.1667, 0.3975], ["C", 0.1667, 0.6667, 0.383], ["C", 0.3333, 0.0, 0.383], ["C", 0.1667, 0.1667, 0.383], ["C", 0.3333, 0.5, 0.383], ["C", 0.5, 0.8333, 0.383], ["C", 0.5, 0.3333, 0.383], ["C", 0.6667, 0.6667, 0.383], ["C", 0.8333, 0.0, 0.383], ["C", 0.6667, 0.1667, 0.383], ["C", 0.8333, 0.5, 0.383], ["C", 0.0, 0.8333, 0.383], ["C", 0.0, 0.3333, 0.383], ["H", 0.1667, 0.6667, 0.3585], ["H", 0.3333, 0.0, 0.3585], ["H", 0.1667, 0.1667, 0.3585], ["H", 0.3333, 0.5, 0.3585], ["H", 0.5, 0.8333, 0.3585], ["H", 0.5, 0.3333, 0.3585], ["H", 0.6667, 0.6667, 0.3585], ["H", 0.8333, 0.0, 0.3585], ["H", 0.6667, 0.1667, 0.3585], ["H", 0.8333, 0.5, 0.3585], ["H", 0.0, 0.8333, 0.3585], ["H", 0.0, 0.3333, 0.3585], ["Si", 0.9962, 0.5001, 0.9989], ["Si", 0.1597, 0.8283, 0.9986], ["Si", 0.0033, 0.9988, 0.0007], ["Si", 0.1668, 0.3297, 0.9989], ["Si", 0.3316, 0.6661, 0.9991], ["Si", 0.3354, 0.1653, 0.0016], ["Si", 0.4978, 0.4995, 0.9963], ["Si", 0.6655, 0.8317, 0.0001], ["Si", 0.4986, 0.9947, 0.001], ["Si", 0.6646, 0.3283, 0.9995], ["Si", 0.8267, 0.6622, 0.0017], ["Si", 0.8342, 0.1638, 0.9983], ["C", 0.1635, 0.6643, 0.0135], ["C", 0.3305, 0.9953, 0.0139], ["C", 0.1684, 0.1653, 0.015], ["C", 0.3323, 0.4983, 0.0128], ["C", 0.4985, 0.8306, 0.0151], ["C", 0.5012, 0.3347, 0.0134], ["C", 0.6608, 0.663, 0.0142], ["C", 0.8354, 0.0, 0.0139], ["C", 0.6671, 0.1632, 0.0138], ["C", 0.8296, 0.4952, 0.0146], ["C", 0.9969, 0.8304, 0.0149], ["C", 0.9991, 0.3325, 0.0126], ["Si", 0.166, 0.6662, 0.0572], ["Si", 0.3324, 0.9986, 0.0576], ["Si", 0.167, 0.1666, 0.058], ["Si", 0.3337, 0.4999, 0.0568], ["Si", 0.4996, 0.8327, 0.0579], ["Si", 0.5007, 0.3347, 0.0573], ["Si", 0.6646, 0.6655, 0.0575], ["Si", 0.8337, 0.0003, 0.0575], ["Si", 0.6673, 0.1662, 0.0575], ["Si", 0.8326, 0.4988, 0.0578], ["Si", 0.9997, 0.833, 0.0579], ["Si", 0.9998, 0.3333, 0.0569], ["C", 0.1667, 0.5, 0.0721], ["C", 0.3333, 0.8333, 0.0721], ["C", 0.1667, 1.0, 0.0721], ["C", 0.3333, 0.3333, 0.0721], ["C", 0.5, 0.6667, 0.0721], ["C", 0.5, 0.1667, 0.0721], ["C", 0.6667, 0.5, 0.0721], ["C", 0.8333, 0.8333, 0.0721], ["C", 0.6667, 1.0, 0.0721], ["C", 0.8333, 0.3333, 0.0721], ["C", 0.0, 0.6667, 0.0721], ["C", 0.0, 0.1667, 0.0721], ["Si", 0.1667, 0.5, 0.1155], ["Si", 0.3333, 0.8333, 0.1155], ["Si", 0.1667, 1.0, 0.1155], ["Si", 0.3333, 0.3333, 0.1155], ["Si", 0.5, 0.6667, 0.1155], ["Si", 0.5, 0.1667, 0.1155], ["Si", 0.6667, 0.5, 0.1155], ["Si", 0.8333, 0.8333, 0.1155], ["Si", 0.6667, 1.0, 0.1155], ["Si", 0.8333, 0.3333, 0.1155], ["Si", 0.0, 0.6667, 0.1155], ["Si", 0.0, 0.1667, 0.1155], ["C", 0.1667, 0.6667, 0.1299], ["C", 0.3333, 0.0, 0.1299], ["C", 0.1667, 0.1667, 0.1299], ["C", 0.3333, 0.5, 0.1299], ["C", 0.5, 0.8333, 0.1299], ["C", 0.5, 0.3333, 0.1299], ["C", 0.6667, 0.6667, 0.1299], ["C", 0.8333, 0.0, 0.1299], ["C", 0.6667, 0.1667, 0.1299], ["C", 0.8333, 0.5, 0.1299], ["C", 0.0, 0.8333, 0.1299], ["C", 0.0, 0.3333, 0.1299], ["Si", 0.1667, 0.6667, 0.1732], ["Si", 0.3333, 0.0, 0.1732], ["Si", 0.1667, 0.1667, 0.1732], ["Si", 0.3333, 0.5, 0.1732], ["Si", 0.5, 0.8333, 0.1732], ["Si", 0.5, 0.3333, 0.1732], ["Si", 0.6667, 0.6667, 0.1732], ["Si", 0.8333, 0.0, 0.1732], ["Si", 0.6667, 0.1667, 0.1732], ["Si", 0.8333, 0.5, 0.1732], ["Si", 0.0, 0.8333, 0.1732], ["Si", 0.0, 0.3333, 0.1732], ["C", 1.0, 0.5, 0.1875], ["C", 0.1667, 0.8333, 0.1875], ["C", 0.0, 0.0, 0.1875], ["C", 0.1667, 0.3333, 0.1875], ["C", 0.3333, 0.6667, 0.1875], ["C", 0.3333, 0.1667, 0.1875], ["C", 0.5, 0.5, 0.1875], ["C", 0.6667, 0.8333, 0.1875], ["C", 0.5, 1.0, 0.1875], ["C", 0.6667, 0.3333, 0.1875], ["C", 0.8333, 0.6667, 0.1875], ["C", 0.8333, 0.1667, 0.1875], ["Si", 1.0, 0.5, 0.231], ["Si", 0.1667, 0.8333, 0.231], ["Si", 0.0, 0.0, 0.231], ["Si", 0.1667, 0.3333, 0.231], ["Si", 0.3333, 0.6667, 0.231], ["Si", 0.3333, 0.1667, 0.231], ["Si", 0.5, 0.5, 0.231], ["Si", 0.6667, 0.8333, 0.231], ["Si", 0.5, 1.0, 0.231], ["Si", 0.6667, 0.3333, 0.231], ["Si", 0.8333, 0.6667, 0.231], ["Si", 0.8333, 0.1667, 0.231], ["C", 0.1667, 0.6667, 0.2454], ["C", 0.3333, 0.0, 0.2454], ["C", 0.1667, 0.1667, 0.2454], ["C", 0.3333, 0.5, 0.2454], ["C", 0.5, 0.8333, 0.2454], ["C", 0.5, 0.3333, 0.2454], ["C", 0.6667, 0.6667, 0.2454], ["C", 0.8333, 0.0, 0.2454], ["C", 0.6667, 0.1667, 0.2454], ["C", 0.8333, 0.5, 0.2454], ["C", 0.0, 0.8333, 0.2454], ["C", 0.0, 0.3333, 0.2454], ["H", 0.1667, 0.6667, 0.27], ["H", 0.3333, 0.0, 0.27], ["H", 0.1667, 0.1667, 0.27], ["H", 0.3333, 0.5, 0.27], ["H", 0.5, 0.8333, 0.27], ["H", 0.5, 0.3333, 0.27], ["H", 0.6667, 0.6667, 0.27], ["H", 0.8333, 0.0, 0.27], ["H", 0.6667, 0.1667, 0.27], ["H", 0.8333, 0.5, 0.27], ["H", 0.0, 0.8333, 0.27], ["H", 0.0, 0.3333, 0.27], ["Hf", 0.3276, 0.4733, 0.6951], ["O", 0.2943, 0.288, 0.7195], ["Hf", 0.3417, 0.7585, 0.8155], ["N", 0.6964, 0.9304, 0.9001], ["O", 0.1108, 0.7284, 0.898], ["Hf", 0.0009, 0.2171, 0.8697], ["Hf", 0.7243, 0.5852, 0.8105], ["N", 0.4776, 0.6481, 0.9051], ["N", 0.1537, 0.4839, 0.7159], ["O", 0.4235, 0.5886, 0.7347], ["Hf", 0.1838, 0.0795, 0.7001], ["Hf", 0.6321, 0.0561, 0.8713], ["O", 0.1866, 0.7039, 0.8459], ["O", 0.8393, 0.1656, 0.959], ["Hf", 0.4243, 0.9926, 0.7533], ["Hf", 0.843, 0.8451, 0.6929], ["O", 0.8307, 0.6876, 0.6672], ["O", 0.8706, 0.8084, 0.912], ["N", 0.2612, 0.8207, 0.7799], ["O", 0.619, 0.0919, 0.7812], ["N", 0.1001, 0.1762, 0.8343], ["Hf", 0.2783, 0.8973, 0.8779], ["Hf", 0.8383, 0.9708, 0.9344], ["Hf", 0.0751, 0.8341, 0.7621], ["O", 0.3402, 0.6805, 0.9621], ["O", 0.5186, 0.2311, 0.7303], ["Hf", 0.1114, 0.3393, 0.8029], ["N", 0.6532, 0.2214, 0.9029], ["O", 0.6684, 0.817, 0.7261], ["O", 0.5729, 0.4359, 0.8347], ["Hf", 0.8914, 0.976, 0.8155], ["O", 0.0399, 0.4483, 0.7734], ["Hf", 0.0164, 0.5427, 0.8701], ["Hf", 0.6702, 0.3916, 0.871], ["O", 0.3339, 0.3464, 0.9102], ["N", 0.5942, 0.5623, 0.7708], ["O", 0.6586, 0.3051, 0.9613], ["O", 0.0506, 0.6544, 0.7326], ["N", 0.5128, 0.0137, 0.6684], ["O", 0.8183, 0.6522, 0.9649], ["O", 0.2548, 0.0017, 0.7356], ["O", 0.7117, 0.3741, 0.7859], ["O", 0.9176, 0.1516, 0.7871], ["Hf", 0.9785, 0.2997, 0.6972], ["O", 0.3227, 0.1533, 0.6663], ["O", 0.6009, 0.0251, 0.7253], ["O", 0.1613, 0.8305, 0.667], ["O", 0.0508, 0.3998, 0.8415], ["O", 0.1529, 0.3291, 0.6662], ["Hf", 0.4431, 0.3461, 0.7572], ["O", 0.4643, 0.8978, 0.8475], ["O", 0.2861, 0.0542, 0.9093], ["N", 0.6306, 0.2081, 0.8403], ["O", 0.9916, 0.8909, 0.725], ["Si", 0.5817, 0.7092, 0.758], ["O", 0.0247, 0.118, 0.9061], ["Hf", 0.2341, 0.117, 0.8139], ["O", 0.8651, 0.5104, 0.9059], ["Hf", 0.6276, 0.2047, 0.6957], ["O", 0.6717, 0.8423, 0.6658], ["O", 0.4834, 0.7805, 0.7725], ["O", 0.3465, 0.1666, 0.9635], ["O", 0.7614, 0.7649, 0.8378], ["O", 0.3389, 0.7999, 0.7221], ["O", 0.0029, 0.4944, 0.6659], ["Hf", 0.8349, 0.3335, 0.9325], ["Si", 0.4772, 0.499, 0.9199], ["O", 0.7455, 0.8649, 0.7798], ["O", 0.852, 0.5336, 0.846], ["O", 0.8187, 0.0764, 0.8488], ["O", 0.269, 0.2954, 0.7836], ["Hf", 0.5003, 0.8071, 0.9329], ["N", 0.0545, 0.9543, 0.7956], ["N", 0.6194, 0.5138, 0.8988], ["O", 0.0177, 0.0076, 0.9627], ["O", 0.4388, 0.1766, 0.7885], ["O", 0.1354, 0.8165, 0.9614], ["O", 0.9753, 0.5017, 0.9609], ["O", 0.483, 0.4978, 0.666], ["Hf", 0.2533, 0.6226, 0.754], ["O", 0.9014, 0.6487, 0.7795], ["N", 0.0061, 0.0097, 0.6695], ["O", 0.9819, 0.3609, 0.8978], ["Hf", 0.1975, 0.1777, 0.9338], ["O", 0.9121, 0.1226, 0.7228], ["Si", 0.6077, 0.2153, 0.8033], ["Hf", 0.7616, 0.0348, 0.7553], ["Hf", 0.8885, 0.4748, 0.7567], ["O", 0.8238, 0.3336, 0.7199], ["O", 0.4496, 0.9425, 0.9051], ["Hf", 0.6859, 0.7266, 0.8851], ["O", 0.2763, 0.0174, 0.8452], ["O", 0.2788, 0.5573, 0.7987], ["O", 0.4964, 0.9917, 0.9629], ["O", 0.4944, 0.4956, 0.9583], ["O", 0.168, 0.3093, 0.962], ["O", 0.6597, 0.3447, 0.6643], ["N", 0.3399, 0.6692, 0.6693], ["Hf", 0.9643, 0.7003, 0.9335], ["Hf", 0.1543, 0.6643, 0.6909], ["N", 0.6688, 0.8413, 0.9614], ["Hf", 0.4775, 0.1236, 0.9331], ["Hf", 0.5143, 0.8535, 0.6921], ["O", 0.821, 0.1888, 0.6656]]}, "structure_after_r2scan": {"lattice_angstrom": [[9.228, 5.328, 0.0], [-9.228, 5.328, 0.0], [0.0, 0.0, 43.606]], "sites_fractional": [["Si", 0.9997, 0.5001, 0.6281], ["Si", 0.1667, 0.8365, 0.6291], ["Si", 0.0027, 0.0049, 0.6301], ["Si", 0.1652, 0.3328, 0.6277], ["Si", 0.3365, 0.6684, 0.6293], ["Si", 0.333, 0.1662, 0.6286], ["Si", 0.499, 0.5004, 0.6286], ["Si", 0.6688, 0.836, 0.6273], ["Si", 0.5019, 0.0044, 0.6293], ["Si", 0.6655, 0.3378, 0.6274], ["Si", 0.8343, 0.6707, 0.6294], ["Si", 0.8294, 0.1708, 0.6284], ["C", 0.1678, 0.6686, 0.615], ["C", 0.3337, 0.0006, 0.6145], ["C", 0.1677, 0.1685, 0.6143], ["C", 0.3321, 0.5005, 0.6142], ["C", 0.5015, 0.8358, 0.6144], ["C", 0.498, 0.3343, 0.614], ["C", 0.6668, 0.6676, 0.6144], ["C", 0.8349, 0.0046, 0.6149], ["C", 0.6656, 0.1703, 0.6135], ["C", 0.8348, 0.5041, 0.6147], ["C", 0.0006, 0.8365, 0.6147], ["C", 0.9992, 0.3338, 0.614], ["Si", 0.167, 0.6671, 0.5711], ["Si", 0.3334, 1.0, 0.571], ["Si", 0.1667, 0.1666, 0.5709], ["Si", 0.333, 0.5, 0.5708], ["Si", 0.5, 0.8337, 0.5709], ["Si", 0.4991, 0.3331, 0.5708], ["Si", 0.6666, 0.6666, 0.5709], ["Si", 0.8339, 0.001, 0.5711], ["Si", 0.6662, 0.1669, 0.5706], ["Si", 0.8338, 0.5011, 0.5709], ["Si", 0.0001, 0.834, 0.5712], ["Si", 0.9997, 0.3332, 0.5706], ["C", 0.1667, 0.5, 0.5564], ["C", 0.3333, 0.8333, 0.5564], ["C", 0.1667, 1.0, 0.5564], ["C", 0.3333, 0.3333, 0.5564], ["C", 0.5, 0.6667, 0.5564], ["C", 0.5, 0.1667, 0.5564], ["C", 0.6667, 0.5, 0.5564], ["C", 0.8333, 0.8333, 0.5564], ["C", 0.6667, 1.0, 0.5564], ["C", 0.8333, 0.3333, 0.5564], ["C", 0.0, 0.6667, 0.5564], ["C", 0.0, 0.1667, 0.5564], ["Si", 0.1667, 0.5, 0.513], ["Si", 0.3333, 0.8333, 0.513], ["Si", 0.1667, 1.0, 0.513], ["Si", 0.3333, 0.3333, 0.513], ["Si", 0.5, 0.6667, 0.513], ["Si", 0.5, 0.1667, 0.513], ["Si", 0.6667, 0.5, 0.513], ["Si", 0.8333, 0.8333, 0.513], ["Si", 0.6667, 1.0, 0.513], ["Si", 0.8333, 0.3333, 0.513], ["Si", 0.0, 0.6667, 0.513], ["Si", 0.0, 0.1667, 0.513], ["C", 0.1667, 0.6667, 0.4985], ["C", 0.3333, 0.0, 0.4985], ["C", 0.1667, 0.1667, 0.4985], ["C", 0.3333, 0.5, 0.4985], ["C", 0.5, 0.8333, 0.4985], ["C", 0.5, 0.3333, 0.4985], ["C", 0.6667, 0.6667, 0.4985], ["C", 0.8333, 0.0, 0.4985], ["C", 0.6667, 0.1667, 0.4985], ["C", 0.8333, 0.5, 0.4985], ["C", 0.0, 0.8333, 0.4985], ["C", 0.0, 0.3333, 0.4985], ["Si", 0.1667, 0.6667, 0.4552], ["Si", 0.3333, 0.0, 0.4552], ["Si", 0.1667, 0.1667, 0.4552], ["Si", 0.3333, 0.5, 0.4552], ["Si", 0.5, 0.8333, 0.4552], ["Si", 0.5, 0.3333, 0.4552], ["Si", 0.6667, 0.6667, 0.4552], ["Si", 0.8333, 0.0, 0.4552], ["Si", 0.6667, 0.1667, 0.4552], ["Si", 0.8333, 0.5, 0.4552], ["Si", 0.0, 0.8333, 0.4552], ["Si", 0.0, 0.3333, 0.4552], ["C", 1.0, 0.5, 0.4409], ["C", 0.1667, 0.8333, 0.4409], ["C", 0.0, 0.0, 0.4409], ["C", 0.1667, 0.3333, 0.4409], ["C", 0.3333, 0.6667, 0.4409], ["C", 0.3333, 0.1667, 0.4409], ["C", 0.5, 0.5, 0.4409], ["C", 0.6667, 0.8333, 0.4409], ["C", 0.5, 1.0, 0.4409], ["C", 0.6667, 0.3333, 0.4409], ["C", 0.8333, 0.6667, 0.4409], ["C", 0.8333, 0.1667, 0.4409], ["Si", 1.0, 0.5, 0.3975], ["Si", 0.1667, 0.8333, 0.3975], ["Si", 0.0, 0.0, 0.3975], ["Si", 0.1667, 0.3333, 0.3975], ["Si", 0.3333, 0.6667, 0.3975], ["Si", 0.3333, 0.1667, 0.3975], ["Si", 0.5, 0.5, 0.3975], ["Si", 0.6667, 0.8333, 0.3975], ["Si", 0.5, 1.0, 0.3975], ["Si", 0.6667, 0.3333, 0.3975], ["Si", 0.8333, 0.6667, 0.3975], ["Si", 0.8333, 0.1667, 0.3975], ["C", 0.1667, 0.6667, 0.383], ["C", 0.3333, 0.0, 0.383], ["C", 0.1667, 0.1667, 0.383], ["C", 0.3333, 0.5, 0.383], ["C", 0.5, 0.8333, 0.383], ["C", 0.5, 0.3333, 0.383], ["C", 0.6667, 0.6667, 0.383], ["C", 0.8333, 0.0, 0.383], ["C", 0.6667, 0.1667, 0.383], ["C", 0.8333, 0.5, 0.383], ["C", 0.0, 0.8333, 0.383], ["C", 0.0, 0.3333, 0.383], ["H", 0.1667, 0.6667, 0.3585], ["H", 0.3333, 0.0, 0.3585], ["H", 0.1667, 0.1667, 0.3585], ["H", 0.3333, 0.5, 0.3585], ["H", 0.5, 0.8333, 0.3585], ["H", 0.5, 0.3333, 0.3585], ["H", 0.6667, 0.6667, 0.3585], ["H", 0.8333, 0.0, 0.3585], ["H", 0.6667, 0.1667, 0.3585], ["H", 0.8333, 0.5, 0.3585], ["H", 0.0, 0.8333, 0.3585], ["H", 0.0, 0.3333, 0.3585], ["Si", 0.9971, 0.5004, 0.9991], ["Si", 0.1605, 0.8282, 0.9991], ["Si", 0.0039, 0.9985, 0.0011], ["Si", 0.168, 0.3296, 0.9989], ["Si", 0.3325, 0.6657, 0.9993], ["Si", 0.3363, 0.1652, 0.0018], ["Si", 0.4986, 0.4988, 0.9968], ["Si", 0.666, 0.8315, 0.0002], ["Si", 0.4988, 0.9947, 0.0014], ["Si", 0.6654, 0.3282, 0.9996], ["Si", 0.8277, 0.6624, 0.0017], ["Si", 0.8348, 0.1638, 0.9986], ["C", 0.1647, 0.6642, 0.0136], ["C", 0.3309, 0.9952, 0.0141], ["C", 0.1692, 0.1651, 0.0151], ["C", 0.333, 0.4981, 0.0129], ["C", 0.499, 0.8305, 0.0152], ["C", 0.502, 0.3343, 0.0135], ["C", 0.6618, 0.6629, 0.0143], ["C", 0.836, 0.9999, 0.0139], ["C", 0.6676, 0.1631, 0.0139], ["C", 0.8303, 0.4954, 0.0146], ["C", 0.9974, 0.8301, 0.015], ["C", 0.0002, 0.3328, 0.0124], ["Si", 0.1661, 0.6661, 0.0572], ["Si", 0.3322, 0.9984, 0.0577], ["Si", 0.1672, 0.1665, 0.058], ["Si", 0.3337, 0.4997, 0.0568], ["Si", 0.4997, 0.8326, 0.0579], ["Si", 0.5009, 0.3346, 0.0573], ["Si", 0.6648, 0.6654, 0.0575], ["Si", 0.8338, 0.0003, 0.0575], ["Si", 0.6674, 0.1661, 0.0575], ["Si", 0.8325, 0.4987, 0.0577], ["Si", 0.9997, 0.8329, 0.0579], ["Si", 0.0, 0.3334, 0.0569], ["C", 0.1667, 0.5, 0.0721], ["C", 0.3333, 0.8333, 0.0721], ["C", 0.1667, 1.0, 0.0721], ["C", 0.3333, 0.3333, 0.0721], ["C", 0.5, 0.6667, 0.0721], ["C", 0.5, 0.1667, 0.0721], ["C", 0.6667, 0.5, 0.0721], ["C", 0.8333, 0.8333, 0.0721], ["C", 0.6667, 1.0, 0.0721], ["C", 0.8333, 0.3333, 0.0721], ["C", 0.0, 0.6667, 0.0721], ["C", 0.0, 0.1667, 0.0721], ["Si", 0.1667, 0.5, 0.1155], ["Si", 0.3333, 0.8333, 0.1155], ["Si", 0.1667, 1.0, 0.1155], ["Si", 0.3333, 0.3333, 0.1155], ["Si", 0.5, 0.6667, 0.1155], ["Si", 0.5, 0.1667, 0.1155], ["Si", 0.6667, 0.5, 0.1155], ["Si", 0.8333, 0.8333, 0.1155], ["Si", 0.6667, 1.0, 0.1155], ["Si", 0.8333, 0.3333, 0.1155], ["Si", 0.0, 0.6667, 0.1155], ["Si", 0.0, 0.1667, 0.1155], ["C", 0.1667, 0.6667, 0.1299], ["C", 0.3333, 0.0, 0.1299], ["C", 0.1667, 0.1667, 0.1299], ["C", 0.3333, 0.5, 0.1299], ["C", 0.5, 0.8333, 0.1299], ["C", 0.5, 0.3333, 0.1299], ["C", 0.6667, 0.6667, 0.1299], ["C", 0.8333, 0.0, 0.1299], ["C", 0.6667, 0.1667, 0.1299], ["C", 0.8333, 0.5, 0.1299], ["C", 0.0, 0.8333, 0.1299], ["C", 0.0, 0.3333, 0.1299], ["Si", 0.1667, 0.6667, 0.1732], ["Si", 0.3333, 0.0, 0.1732], ["Si", 0.1667, 0.1667, 0.1732], ["Si", 0.3333, 0.5, 0.1732], ["Si", 0.5, 0.8333, 0.1732], ["Si", 0.5, 0.3333, 0.1732], ["Si", 0.6667, 0.6667, 0.1732], ["Si", 0.8333, 0.0, 0.1732], ["Si", 0.6667, 0.1667, 0.1732], ["Si", 0.8333, 0.5, 0.1732], ["Si", 0.0, 0.8333, 0.1732], ["Si", 0.0, 0.3333, 0.1732], ["C", 1.0, 0.5, 0.1875], ["C", 0.1667, 0.8333, 0.1875], ["C", 0.0, 0.0, 0.1875], ["C", 0.1667, 0.3333, 0.1875], ["C", 0.3333, 0.6667, 0.1875], ["C", 0.3333, 0.1667, 0.1875], ["C", 0.5, 0.5, 0.1875], ["C", 0.6667, 0.8333, 0.1875], ["C", 0.5, 1.0, 0.1875], ["C", 0.6667, 0.3333, 0.1875], ["C", 0.8333, 0.6667, 0.1875], ["C", 0.8333, 0.1667, 0.1875], ["Si", 1.0, 0.5, 0.231], ["Si", 0.1667, 0.8333, 0.231], ["Si", 0.0, 0.0, 0.231], ["Si", 0.1667, 0.3333, 0.231], ["Si", 0.3333, 0.6667, 0.231], ["Si", 0.3333, 0.1667, 0.231], ["Si", 0.5, 0.5, 0.231], ["Si", 0.6667, 0.8333, 0.231], ["Si", 0.5, 1.0, 0.231], ["Si", 0.6667, 0.3333, 0.231], ["Si", 0.8333, 0.6667, 0.231], ["Si", 0.8333, 0.1667, 0.231], ["C", 0.1667, 0.6667, 0.2454], ["C", 0.3333, 0.0, 0.2454], ["C", 0.1667, 0.1667, 0.2454], ["C", 0.3333, 0.5, 0.2454], ["C", 0.5, 0.8333, 0.2454], ["C", 0.5, 0.3333, 0.2454], ["C", 0.6667, 0.6667, 0.2454], ["C", 0.8333, 0.0, 0.2454], ["C", 0.6667, 0.1667, 0.2454], ["C", 0.8333, 0.5, 0.2454], ["C", 0.0, 0.8333, 0.2454], ["C", 0.0, 0.3333, 0.2454], ["H", 0.1667, 0.6667, 0.27], ["H", 0.3333, 0.0, 0.27], ["H", 0.1667, 0.1667, 0.27], ["H", 0.3333, 0.5, 0.27], ["H", 0.5, 0.8333, 0.27], ["H", 0.5, 0.3333, 0.27], ["H", 0.6667, 0.6667, 0.27], ["H", 0.8333, 0.0, 0.27], ["H", 0.6667, 0.1667, 0.27], ["H", 0.8333, 0.5, 0.27], ["H", 0.0, 0.8333, 0.27], ["H", 0.0, 0.3333, 0.27], ["Hf", 0.3338, 0.4737, 0.6951], ["O", 0.302, 0.2886, 0.7197], ["Hf", 0.3499, 0.7619, 0.8156], ["N", 0.6986, 0.9263, 0.9002], ["O", 0.1152, 0.7295, 0.8981], ["Hf", 0.012, 0.2213, 0.8701], ["Hf", 0.7349, 0.589, 0.8108], ["N", 0.4811, 0.6458, 0.906], ["N", 0.1603, 0.4847, 0.716], ["O", 0.4323, 0.5926, 0.7337], ["Hf", 0.1863, 0.0789, 0.7003], ["Hf", 0.6394, 0.056, 0.8718], ["O", 0.1936, 0.7071, 0.8458], ["O", 0.8418, 0.1662, 0.9593], ["Hf", 0.4322, 0.996, 0.7527], ["Hf", 0.8469, 0.8421, 0.6928], ["O", 0.8338, 0.685, 0.6672], ["O", 0.8716, 0.8051, 0.9124], ["N", 0.2707, 0.8268, 0.7802], ["O", 0.6258, 0.0918, 0.7812], ["N", 0.1092, 0.1785, 0.8346], ["Hf", 0.2845, 0.8979, 0.8781], ["Hf", 0.8408, 0.969, 0.9347], ["Hf", 0.0819, 0.8367, 0.7626], ["O", 0.3419, 0.6797, 0.9623], ["O", 0.5263, 0.2279, 0.7303], ["Hf", 0.1196, 0.3415, 0.8032], ["N", 0.658, 0.2202, 0.9031], ["O", 0.6782, 0.8184, 0.7265], ["O", 0.5824, 0.4405, 0.8346], ["Hf", 0.9, 0.9792, 0.8161], ["O", 0.0452, 0.4472, 0.7736], ["Hf", 0.0239, 0.5452, 0.87], ["Hf", 0.6774, 0.393, 0.8713], ["O", 0.3356, 0.3439, 0.9106], ["N", 0.6011, 0.5614, 0.7704], ["O", 0.6617, 0.3048, 0.9614], ["O", 0.0639, 0.6563, 0.7336], ["N", 0.5176, 0.0123, 0.6686], ["O", 0.8212, 0.6546, 0.9648], ["O", 0.2607, 0.0063, 0.7362], ["O", 0.7225, 0.3751, 0.7861], ["O", 0.9238, 0.1528, 0.7879], ["Hf", 0.9854, 0.3017, 0.6976], ["O", 0.3232, 0.1533, 0.6663], ["O", 0.6101, 0.025, 0.7249], ["O", 0.1646, 0.8309, 0.6672], ["O", 0.0627, 0.4038, 0.8419], ["O", 0.1575, 0.3292, 0.6664], ["Hf", 0.4498, 0.3444, 0.7573], ["O", 0.4695, 0.899, 0.8482], ["O", 0.2896, 0.053, 0.9098], ["N", 0.6411, 0.2101, 0.8406], ["O", 0.9961, 0.8872, 0.7247], ["Si", 0.5874, 0.7073, 0.7574], ["O", 0.027, 0.117, 0.9064], ["Hf", 0.2428, 0.1198, 0.8142], ["O", 0.8686, 0.5091, 0.9054], ["Hf", 0.6369, 0.2043, 0.6955], ["O", 0.6758, 0.8402, 0.6659], ["O", 0.4916, 0.7792, 0.7725], ["O", 0.3485, 0.1655, 0.9638], ["O", 0.7692, 0.767, 0.8383], ["O", 0.346, 0.803, 0.7221], ["O", 0.0073, 0.4966, 0.6662], ["Hf", 0.8396, 0.3332, 0.9326], ["Si", 0.4792, 0.496, 0.9203], ["O", 0.7552, 0.8674, 0.7805], ["O", 0.8608, 0.5376, 0.8459], ["O", 0.8294, 0.0779, 0.8502], ["O", 0.2794, 0.2993, 0.784], ["Hf", 0.5005, 0.8055, 0.9333], ["N", 0.0631, 0.9557, 0.7964], ["N", 0.6211, 0.5105, 0.8991], ["O", 0.0188, 0.007, 0.963], ["O", 0.4495, 0.1804, 0.7889], ["O", 0.1368, 0.8167, 0.9618], ["O", 0.9763, 0.5035, 0.961], ["O", 0.4872, 0.4974, 0.6659], ["Hf", 0.2608, 0.6256, 0.754], ["O", 0.9104, 0.6505, 0.7796], ["N", 0.007, 0.009, 0.6697], ["O", 0.9882, 0.3628, 0.8981], ["Hf", 0.1991, 0.1751, 0.9342], ["O", 0.9233, 0.1271, 0.7237], ["Si", 0.6174, 0.2167, 0.8034], ["Hf", 0.7701, 0.0354, 0.7559], ["Hf", 0.8966, 0.4763, 0.7569], ["O", 0.8315, 0.336, 0.7201], ["O", 0.4549, 0.944, 0.9055], ["Hf", 0.6893, 0.7255, 0.8854], ["O", 0.2837, 0.0231, 0.8464], ["O", 0.2847, 0.5601, 0.7987], ["O", 0.4964, 0.9916, 0.9633], ["O", 0.4959, 0.4939, 0.9588], ["O", 0.1704, 0.3078, 0.9622], ["O", 0.661, 0.3432, 0.6646], ["N", 0.3439, 0.6701, 0.6695], ["Hf", 0.9675, 0.697, 0.934], ["Hf", 0.1598, 0.666, 0.6911], ["N", 0.6699, 0.8425, 0.9615], ["Hf", 0.4805, 0.1237, 0.9335], ["Hf", 0.52, 0.8529, 0.6921], ["O", 0.824, 0.1896, 0.6662]]}, "definitions": "The barrier for holes is the channel's valence edge less the insulator's, and that for electrons is the insulator's conduction edge less the channel's. By our own rule, the glass's valence edge passes over one filled level for every 20 anions, which in oxides usually puts it 0.2 to 0.7 eV under the highest, and with nitrogen can put it further. Its conduction edge passes over up to as many empty levels that are spread over fewer than ten atoms.", "run_times": ["r²SCAN and HSE06 on the channel's crystal (8 atoms): 8 s on 16 vCPUs (Intel Xeon).", "melt, quench and vibrations of the glass with PET-MAD, 6 runs (107 atoms): 871 to 2,624 s each on 4 vCPUs (AMD EPYC, Intel Xeon).", "r²SCAN relaxation of the glass in the DFT code, 6 runs (107 atoms): 244 to 1,054 s each on 16 vCPUs (AMD EPYC, Intel Xeon).", "levels of the glass in the DFT code, once with HSE06 and twice with dielectric-dependent PBE0, 6 runs (107 atoms): 476 to 722 s each on 16 vCPUs (AMD EPYC, Intel Xeon).", "melt and quench of the insulator on the channel with PET-MAD, 10 runs (272 atoms): 1,197 to 1,606 s each on 16 vCPUs (AMD EPYC).", "r²SCAN relaxation of the stack in the DFT code, 10 runs (368 atoms): 251 to 639 s each on 16 vCPUs (Intel Xeon)."]}